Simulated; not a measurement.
{"formula": "Zr4O5N2", "space_group": "P1", "property": "spin–orbit splittings at the band edges", "method": {"name": "r²SCAN with spin–orbit coupling", "program": "dft", "known_error": "In our tests on 11 semiconductors with no atom heavier than tellurium, r²SCAN's split-off energies were typically 5% under the measured ones (in Carrier and Wei, arXiv:cond-mat/0403409), while its gaps are usually too narrow, and its spin splittings have had only one test against measurement (Sakano et al., arXiv:1205.3005)."}, "notes": ["The bands, and so the gap, were made self-consistent with spin–orbit coupling, with no atom moved.", "Coordinates of k are in the reciprocal axes of the conventional cell.", "The remaining notes are on the crystal's structure and ground state.", "The gap in r²SCAN is typically 20 to 30% too narrow, by our tests."], "values": {"r²SCAN_gap_without_the_coupling_eV": 2.55, "r²SCAN_gap_with_the_coupling_eV": 2.55, "valence_top_at": "zone-boundary point k = (0.5, −0.5, 0.5)", "conduction_bottom_at": "Γ", "valence_spin_splitting_meV": 0, "valence_spin_splitting_coefficient_α_eV_Å": "under 0.05", "conduction_spin_splitting_meV": 0, "conduction_spin_splitting_coefficient_α_eV_Å": "under 0.05"}, "structure": {"cell": {"a": 8.804, "b": 8.804, "c": 8.815, "alpha": 109.39, "beta": 109.39, "gamma": 109.56}, "sites": [["Zr", "1a", 0, 0, 0], ["Zr", "1a", 0.0015, 0.7685, 0.2519], ["Zr", "1a", 0.0281, 0.4878, 0.5382], ["Zr", "1a", 0.0568, 0.2993, 0.833], ["Zr", "1a", 0.2488, 0.252, 0.5391], ["Zr", "1a", 0.273, 0.5584, 0.3076], ["Zr", "1a", 0.288, 0.7914, 0.0393], ["Zr", "1a", 0.2989, 0.0612, 0.8347], ["Zr", "1a", 0.4873, 0.0309, 0.5381], ["Zr", "1a", 0.503, 0.788, 0.7694], ["Zr", "1a", 0.5379, 0.5461, 0.0834], ["Zr", "1a", 0.5554, 0.2745, 0.3045], ["Zr", "1a", 0.7394, 0.7427, 0.5331], ["Zr", "1a", 0.7599, 0.9974, 0.2457], ["Zr", "1a", 0.7865, 0.5085, 0.7643], ["Zr", "1a", 0.7923, 0.2803, 0.0394], ["O", "1a", 0.0018, 0.0041, 0.7553], ["O", "1a", 0.0117, 0.7609, 0.0137], ["O", "1a", 0.0175, 0.5569, 0.3073], ["O", "1a", 0.0358, 0.0388, 0.268], ["O", "1a", 0.0531, 0.5257, 0.801], ["O", "1a", 0.2237, 0.9879, 0.5374], ["O", "1a", 0.2444, 0.7843, 0.7572], ["O", "1a", 0.2617, 0.7941, 0.2789], ["O", "1a", 0.2911, 0.5468, 0.068], ["O", "1a", 0.3023, 0.3037, 0.8093], ["O", "1a", 0.4898, 0.4929, 0.3008], ["O", "1a", 0.5225, 0.0547, 0.8013], ["O", "1a", 0.55, 0.2985, 0.0689], ["O", "1a", 0.5597, 0.0277, 0.3173], ["O", "1a", 0.7324, 0.7338, 0.7791], ["O", "1a", 0.748, 0.5191, 0.0041], ["O", "1a", 0.7624, 0.018, 0.0095], ["O", "1a", 0.7844, 0.2536, 0.7666], ["O", "1a", 0.7914, 0.261, 0.2778], ["O", "1a", 0.9879, 0.2282, 0.5414], ["N", "1a", 0.0494, 0.2828, 0.0686], ["N", "1a", 0.28, 0.4998, 0.5374], ["N", "1a", 0.2821, 0.049, 0.0668], ["N", "1a", 0.4986, 0.2853, 0.5411], ["N", "1a", 0.5146, 0.7539, 0.0061], ["N", "1a", 0.5351, 0.81, 0.5394], ["N", "1a", 0.7858, 0.7855, 0.32], ["N", "1a", 0.8061, 0.535, 0.5391]], "relaxed_in": "r²SCAN", "starting_structure": "a calculated one from the Materials Project"}, "ground_state": {"method": "r²SCAN", "program": "dft", "energy_above_hull_meV_per_atom": 16, "magnetic_order": "none"}, "notes_on_the_results": {"notes": ["Without the coupling, neither edge is a threefold level that lies clear of the other bands, so no split-off energy is given.", "Spins at the valence edge: the band's two branches lie within 1 meV of each other. Near the zone-boundary point k = (0.5, −0.5, 0.5) they have no splitting that is linear in k, or one with a coefficient under 0.05 eV Å. The fit gives about 0.019, which is too small to be resolved here.", "Spins at the conduction edge: the band's two branches lie within 1 meV of each other. Near Γ they have no splitting that is linear in k, or one with a coefficient under 0.05 eV Å. The fit gives about 0.024, which is too small to be resolved here.", "The remaining notes are on the crystal's structure and ground state.", "Another structure of this formula, one from the Materials Project in space group I4cm, lies 15 meV per atom below the crystal."]}, "run_times": {"this_property": ["r²SCAN+SOC single point with band energies (44 atoms, 3×3×3 k-mesh, with a search for the band edges over many further k-points): 5.0 min on 16 vCPUs (AMD EPYC)."]}}